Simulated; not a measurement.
{"formula": "CuIn0.625B0.375Se2", "space_group": "I-42d", "property": "random alloy", "of": {"alloy": "CuIn1-xBxSe2", "x": 0.375}, "method": {"name": "r²SCAN on a special quasirandom cell of 96 atoms, at 0 K and without the entropy of mixing; the gap is HSE06's without spin–orbit coupling, self-consistent on one k-point, plus what a dense mesh adds in the end members, and with degenerate band edges averaged", "program": "The DFT code, and icet 4.0 for the arrangement", "known_error": "In our tests on 14 alloys of tetrahedral semiconductors, the gap (with spin–orbit coupling, where that was calculated) was on average 0.2 eV narrower than the measured one (mostly at low temperature); and outside the nitrides the bowing was on average 0.1 eV off, and usually too small."}, "notes": ["The gap with spin–orbit coupling is HSE06's, less the 0.04 eV that the coupling takes from the end members' gaps in r²SCAN, in proportion.", "The distances are means over each shared site's 4 nearest atoms."], "values": {"band_gap_eV": 1.23, "band_gap_with_spin_orbit_eV": 1.19, "gap_type": "direct", "valence_top_at": "Γ", "conduction_bottom_at": "Γ", "bowing_at_this_x_eV": 1.83, "end_members_gaps_in_this_structure_eV": {"CuInSe2": 0.76, "CuBSe2": 2.39}, "mixing_energy_meV_per_atom": 45.6, "interaction_parameter_eV_per_shared_site": 0.778, "formation_energy_eV_per_atom": -0.374, "density_g_per_cm3": 5.75, "volume_Å3_per_atom": 21.46, "volume_above_vegards_law_percent": -0.1, "mean_nearest_neighbour_distances_Å": {"In–Se": 2.6, "B–Se": 2.13}}, "structure": {"cell": {"a": 5.586, "c": 11}, "sites": [["Cu", "4a", 0, 0, 0], [{"In": 0.625, "B": 0.375}, "4b", 0, 0, 0.5], ["Se", "8d", 0.2484, 0.25, 0.125]], "relaxed_in": "r²SCAN", "starting_structure": "one between the relaxed CuInSe2 and CuBSe2, both begun in the structure of CuInSe2, which is a measured one from the Crystallography Open Database"}, "ground_state": {"method": "r²SCAN", "program": "dft", "energy_above_hull_meV_per_atom": 63}, "notes_on_the_results": {"notes": ["Two conduction states at Γ cross in this series. One is zinc blende's s-like state, which is the lower of the two in CuInSe2. The cations' order folds the other to Γ from zinc blende's zone boundary, and it's the lower in CuBSe2, whose least gap needn't be at Γ. This cell's edge is the s-like one, by an unfolding of its semilocal levels onto zinc blende, with the shift that HSE06 gives them in the end members. The bowing is taken between the end members' HSE06 gaps to that same state, which are 0.76 eV in CuInSe2 and 3.17 in CuBSe2.", "Among measured and predicted phases the hull is of Cu2InSe3 (Cc), CuInSe2 (I-42d) and BSe (C2/m), and lies 17 meV per atom below the end members in this structure, from which the mixing energy is taken.", "The structure is the supercell's average, in CuInSe2's symmetry, and the atoms lie up to 0.62 Å from its sites. A learned potential took the relaxation's first steps, and DFT finished it.", "The formation energy is relative to fcc Cu, tetragonal In, α-rhombohedral B and trigonal Se."]}, "run_times": {"this_property": ["r²SCAN single point, 3 runs (8 atoms): from 9 s (200 k-points, light settings) to 31 s (75 k-points, spin-polarised) on 4 vCPUs, summing to 60 s.", "r²SCAN single point (8 atoms, 200 k-points, spin-polarised, light settings): 14 s on 16 vCPUs (Intel Xeon).", "r²SCAN single point (8 atoms, 432 k-points): 3 s on one H100 GPU.", "r²SCAN relaxation (8 atoms, 200 k-points, 4 steps): 15 s on 16 vCPUs (Intel Xeon).", "r²SCAN single point with band energies, 2 runs (8 atoms, 245 k-points): 20 s (bands at 105 k-points) and 96 s (bands at 336 k-points) on 16 vCPUs (Intel Xeon).", "r²SCAN single point with band energies (8 atoms, 245 k-points, bands at 3 k-points): 26 s on 4 vCPUs (AMD EPYC 7R43).", "The learned potential PET-MAD, first guess at the structure, which DFT may not use (8 atoms): 18 s on 4 vCPUs (AMD EPYC).", "r²SCAN single point, 5 runs (8 atoms): from 9 s (75 k-points, spin-polarised) to 14 s (96 k-points) on 4 vCPUs (AMD EPYC), summing to 56 s.", "r²SCAN relaxation, 3 runs (8 atoms, 75 k-points): from 6 s (2 steps) to 11 s (6 steps) on 4 vCPUs (AMD EPYC), summing to 27 s.", "r²SCAN relaxation (96 atoms, 2×2×2 k-mesh, 4 steps): 2.9 min on 16 vCPUs (AMD EPYC).", "r²SCAN single point with band energies, 4 runs (8 atoms): from 6 s (12 k-points, bands at 3 k-points) to 12 s (75 k-points, bands at 61 k-points) on 4 vCPUs (AMD EPYC), summing to 33 s.", "r²SCAN single point with band energies (96 atoms, 1 k-point, bands at 1 k-point): 31 s on 16 vCPUs (AMD EPYC).", "The learned potential PET-MAD, relaxations of the shaken end members, with the choice of their supercell (96 atoms): 34 s on 4 vCPUs (AMD EPYC).", "HSE06 single point with band energies, 4 runs (8 atoms, bands at 3 k-points): from 13 s (12 k-points) to 23 s (75 k-points) on 16 vCPUs, summing to 77 s.", "icet and the learned potential PET-MAD, search for a special quasirandom structure, and its relaxation to start DFT from (96 atoms): 3.5 min on 4 vCPUs (AMD EPYC).", "r²SCAN+SOC single point with band energies, 2 runs (8 atoms, 12 k-points, bands at 3 k-points): 16 to 22 s each on 4 vCPUs (AMD EPYC).", "HSE06 single point with unfolded bands (96 atoms, 1 k-point, bands at 1 k-point): 11 min on 32 vCPUs (AMD EPYC).", "HSE06 single point with unfolded bands, 2 runs (8 atoms, 12 k-points, bands at 2 k-points): 54 s to 1.8 min each on 16 vCPUs (Intel Xeon).", "r²SCAN single point with unfolded bands, 3 runs (bands at 2 k-points): from 6 s (8 atoms, 12 k-points) to 4.0 min (96 atoms, 1 k-point) on 16 vCPUs (Intel Xeon), summing to 4.5 min.", "Together these used 10 vCPU-hours and 3 s of an H100.", "Its runs, timed or not, include those on its pure end members."]}}